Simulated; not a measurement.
{"formula": "TlBa2BiO6", "space_group": "C2/m", "property": "spin–orbit splittings at the band edges", "method": {"name": "r²SCAN with spin–orbit coupling", "program": "dft", "known_error": "In our tests on 11 semiconductors with no atom heavier than tellurium, r²SCAN's split-off energies were typically 5% under the measured ones (in Carrier and Wei, arXiv:cond-mat/0403409), while its gaps are usually too narrow, and its spin splittings have had only one test against measurement (Sakano et al., arXiv:1205.3005)."}, "notes": ["The bands, and so the gap, were made self-consistent with spin–orbit coupling, with no atom moved.", "The crystal has an inversion, which with time reversal keeps every level twofold, so no band's spins are split."], "caution": "The crystal's structure or ground state is in some doubt; see the notes after the results.", "values": {"r²SCAN_gap_without_the_coupling_eV": 0.28, "r²SCAN_gap_with_the_coupling_eV": 0.26, "valence_top_at": "Γ", "conduction_bottom_at": "Γ", "valence_spin_splitting_meV": 0, "valence_spin_splitting_coefficient_α_eV_Å": 0, "conduction_spin_splitting_meV": 0, "conduction_spin_splitting_coefficient_α_eV_Å": 0}, "structure": {"cell": {"a": 10.481, "b": 6.056, "c": 6.142, "beta": 125.51}, "sites": [["Tl", "2a", 0, 0, 0], ["Ba", "4i", 0.2495, 0, 0.7449], ["Bi", "2d", 0, 0.5, 0.5], ["O", "4i", 0.2573, 0, 0.1905], ["O", "8j", 0.037, 0.2568, 0.2971]], "relaxed_in": "r²SCAN", "starting_structure": "a calculated one, made by putting other elements into a structure from the Materials Project or the Crystallography Open Database and relaxing it with the learned potential PET-OMat"}, "ground_state": {"method": "r²SCAN", "program": "dft", "energy_above_hull_meV_per_atom": 0, "magnetic_order": "none"}, "notes_on_the_results": {"notes": ["Without the coupling, neither edge is a threefold level that lies clear of the other bands, so no split-off energy is given.", "The remaining notes are on the crystal's structure and ground state.", "In r²SCAN, a gap as narrow as this crystal's is often half the real one, or less."]}, "run_times": {"this_property": ["r²SCAN+SOC single point with band energies (10 atoms, 105 k-points, with a search for the band edges over many further k-points): 9 s on 16 vCPUs (AMD EPYC)."]}}